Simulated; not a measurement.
{"formula": "C22H24N2O18", "space_group": "P-1", "property": "spin–orbit splittings at the band edges", "method": {"name": "r²SCAN with spin–orbit coupling", "program": "dft", "known_error": "In our tests on 11 semiconductors with no atom heavier than tellurium, r²SCAN's split-off energies were typically 5% under the measured ones (in Carrier and Wei, arXiv:cond-mat/0403409), while its gaps are usually too narrow, and its spin splittings have had only one test against measurement (Sakano et al., arXiv:1205.3005)."}, "notes": ["The bands, and so the gap, were made self-consistent with spin–orbit coupling, with no atom moved.", "The crystal has an inversion, which with time reversal keeps every level twofold, so no band's spins are split.", "Coordinates of k are in the reciprocal axes of the conventional cell.", "The remaining notes are on the crystal's structure and ground state.", "In a crystal of molecules, the gap in r²SCAN+rVV10 was typically 35 to 45% narrower than by G₀W₀ in our tests."], "structure": {"cell": {"a": 7.995, "b": 8.03, "c": 9.617, "alpha": 82.9, "beta": 76.32, "gamma": 74.3}, "sites": [["C", "2i", 0.0292, 0.4802, 0.0711], ["C", "2i", 0.1422, 0.0936, 0.4187], ["C", "2i", 0.2762, 0.4657, 0.451], ["C", "2i", 0.2922, 0.9397, 0.4397], ["C", "2i", 0.3164, 0.9071, 0.5805], ["C", "2i", 0.3989, 0.8395, 0.1781], ["C", "2i", 0.4099, 0.8334, 0.3326], ["C", "2i", 0.4266, 0.3267, 0.4886], ["C", "2i", 0.4493, 0.2946, 0.6291], ["C", "2i", 0.4518, 0.7352, 0.7751], ["C", "2i", 0.4517, 0.7725, 0.6183], ["H", "2i", 0.0031, 0.741, 0.1002], ["H", "2i", 0.0812, 0.5338, 0.8404], ["H", "2i", 0.0714, 0.6453, 0.5274], ["H", "2i", 0.1341, 0.3605, 0.0702], ["H", "2i", 0.137, 0.0128, 0.2391], ["H", "2i", 0.1385, 0.5987, 0.1958], ["H", "2i", 0.1893, 0.0019, 0.9785], ["H", "2i", 0.2089, 0.6356, 0.0199], ["H", "2i", 0.226, 0.9884, 0.6623], ["H", "2i", 0.2789, 0.1337, 0.8854], ["H", "2i", 0.3591, 0.3761, 0.7109], ["H", "2i", 0.4673, 0.2033, 0.0674], ["O", "2i", 0.0742, 0.1139, 0.306], ["O", "2i", 0.0808, 0.2001, 0.5118], ["O", "2i", 0.1763, 0.0849, 0.8963], ["O", "2i", 0.1676, 0.5468, 0.5603], ["O", "2i", 0.2487, 0.8882, 0.1439], ["O", "2i", 0.2606, 0.4988, 0.3262], ["O", "2i", 0.359, 0.6448, 0.8487], ["O", "2i", 0.4542, 0.1835, 0.1769], ["O", "2i", 0.4578, 0.2122, 0.9107], ["N", "2i", 0.0994, 0.623, 0.0988]], "relaxed_in": "r²SCAN+rVV10", "starting_structure": "a measured one from the Crystallography Open Database"}, "values": {"r²SCAN_gap_without_the_coupling_eV": 3.26, "r²SCAN_gap_with_the_coupling_eV": 3.26, "valence_top_at": "near k = (0.28, 0.41, 0.25)", "conduction_bottom_at": "zone-boundary point k = (0.5, 0.5, 0)", "valence_spin_splitting_meV": 0, "valence_spin_splitting_coefficient_α_eV_Å": 0, "conduction_spin_splitting_meV": 0, "conduction_spin_splitting_coefficient_α_eV_Å": 0}, "ground_state": {"method": "r²SCAN+rVV10", "program": "dft", "energy_above_hull_meV_per_atom": 124, "magnetic_order": "none"}, "notes_on_the_results": {"notes": ["Without the coupling, neither edge is a threefold level that lies clear of the other bands, so no split-off energy is given."]}, "run_times": {"this_property": ["r²SCAN single point, 2 runs (66 atoms): 20 s (18 k-points) and 30 s (75 k-points) on 16 vCPUs (Intel Xeon).", "r²SCAN single point with band energies, 3 runs (66 atoms, 18 k-points): from 27 s (bands at 15 k-points) to 63 s (bands at 95 k-points) on 16 vCPUs (Intel Xeon), summing to 2.3 min.", "r²SCAN+SOC single point with band energies (66 atoms, 18 k-points, with a search for the band edges over many further k-points): 49 s on 16 vCPUs (Intel Xeon).", "Together these used 63 vCPU-minutes."]}}